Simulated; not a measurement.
{"property": "core-level binding energies and their shifts (XPS)", "surface": "bare TiN(100)", "species": "SOCl2 (thionyl chloride), adsorbed whole. Its O is bonded to 1 Ti of the surface; 2 of its Cl are each bonded to 1 Ti of the surface.", "series": ["Core levels after adsorption of chlorinating gases on bare TiN(100), changing the gas", "Core levels after adsorption of compounds of S on bare TiN(100), changing the ligands", "Core levels after adsorption of SOCl2 on the metals, nitrides and oxides that meet in selective deposition, changing the surface"], "slab": "The slab was cut from the bulk crystal, with 4 atomic layers. The lowest 2 are held at the bulk's places. Here its cell has 52 Ti, 52 N, S, O and 2 Cl in all, on 1.16 nm², which makes 0.86 of the added species per nm².", "definition": "A binding energy is the energy that takes one electron out of that atom's core shell, with the other electrons relaxed and the nuclei held, as in the main line of an X-ray photoelectron spectrum (XPS). It counts from the Fermi level. For a shift from a gas, the clean face's work function is added. A shift is this line less the other, so that a positive one is a higher binding energy. Its initial-state part is the change in the depth of the shell's Kohn–Sham level without a hole, and its final-state part is the rest, which is negative where the hole is better screened. Satellites, multiplets and vibrations are left out.", "method": "Plane-wave PAW DFT in VASP 6.6.1, in r²SCAN, RPBE and PBEsol, all on that one structure, with a cutoff of 450 eV, real-space projectors, Gaussian smearing of 0.15 eV, a Γ-centred 3×3 mesh, and the Coulomb kernel cut off across the vacuum. The PAW files are Ti_sv, N_GW, S_GW, O and Cl_GW. Each energy is the difference of two self-consistent total energies, with and without the hole (ΔSCF). The hole is spherical and has no spin, and the rest of the core is frozen. The runs have no spin. The electron goes to the Fermi level. Our own classical correction, for a charge and its mirror image with the calculated dipole, takes out the repulsion of the hole's periodic images. Charges are Bader's, from critic2, and count the hole's own. They're only a rough guide to a shift, since a hole makes its atom's basin swell, and the border between two atoms of one element moves easily. So a species' gain of Bader electrons overstates what the hole draws from the slab, most of all where its atom is bonded to the surface. A bond here is a distance within about 0.4 Å of the sum of two covalent radii.", "scale": "The calculation gives only differences, so each functional is made to match one measured line of each element, which no shift depends on: Cl 2p3/2 at 207.39 eV in HCl gas (as given by Beach, 1985); O 1s at 539.9 eV in H2O gas (as given by Ozaki et al., 2016); S 2p3/2 at 170.2 eV in H2S gas (as given by Jolly, 1980); Ti 2p3/2 at 453.8 eV from the Fermi level in titanium (as given by the X-Ray Data Booklet); N 1s at 405.52 eV in NH3 gas (as given by Jana and Herbert, 2023).", "known_errors": "Our lab check was on faces of metals, clean and with atoms or small molecules. r²SCAN missed 19 measured shifts of the substrate's own top atoms by 0.07 eV on average, or 20% of their mean size (RPBE by 0.06 eV and PBEsol by 0.06 eV), and by 0.1 at most, and had the right sign in 15 of the 15 of 0.2 eV or more. It missed 34 binding energies by 0.20 eV on average, or 0.05% (RPBE by 0.26 eV and PBEsol by 0.27 eV), and by 0.7 at most. In a change of those from one species or surface to another it missed by 0.29 eV, or 23% of the changes' mean size. That met our own marks. It had no case like this one, with such a species on this sort of substrate, so these values' errors may be larger. The scale of Ti is set in a metallic crystal, and carries over to other materials less well. On such scales r²SCAN's binding energies of gases were off from measurements by -0.1 to +0.1 eV for Sn, -1.2 to -0.3 eV for Ti, -1.1 to -0.3 eV for Cr, +0.3 to +0.4 eV for Fe and +0.2 to +0.9 eV for Co (at most 0.3%), and no other element was tested. A distance between such a line and another element's has that error too, and shifts between like compounds should be surer. On the molecules by which we chose the PAW files, r²SCAN's shifts differed on average from those of all-electron PySCF, whose whole core relaxes, by 0.09 eV for Cl (3%; 7 molecules; 0.03 eV in the final-state part alone), 0.03 eV for O (2%; 8 molecules; 0.05 eV in the final-state part alone), 0.29 eV for S (6%; 6 molecules; 0.05 eV in the final-state part alone), 0.09 eV for Ti (3%; 3 molecules; 0.10 eV in the final-state part alone) and 0.04 eV for N (1%; 8 molecules; 0.02 eV in the final-state part alone). In tests on Al, Cu or Ru, a line moved by 0.02 eV on average and 0.07 at most with the holes twice as far apart, at the same coverage (6 holes, in PBEsol); by 0.01 eV on average and 0.02 at most with a finer k-mesh (6 holes, in PBEsol); by 0.04 eV on average and 0.14 at most with a cutoff of 600 eV and exact projectors (6 holes, in r²SCAN). At the top of a tall species the holes' distance moved one by 0.11 eV. No thicker slab of a metal was tested. No shift of a surface species from a free molecule was checked against measurements, and such a one also has the error of the face's vacuum level. The lines are for this coverage, and include the field of the species in the other cells. In three PBEsol tests outside metals, a quarter of the coverage moved a line by 0.14 to 0.37 eV, or 14 to 27% of the species' change to the vacuum level. A line also depends on its structure: bonds 0.02 Å shorter moved one molecule's Hf 4f by 0.22 eV.", "doubts_on_the_structure": ["It counts as whole, but has 2 S–Cl bonds stretched by over 18%, and so has gone part of the way to a reaction."], "substrate": {"about": "Its own lines are of a hole in a supercell of 128 atoms of the bulk crystal, at the slab's calculated lattice. The scales' crystals have lattices of their own, so even a pure metal's line can differ a little from the one that sets its scale.", "binding_energy_eV": {"Ti 2p3/2": {"r²SCAN": 454.73, "RPBE": 454.75, "PBEsol": 454.76}, "N 1s": {"r²SCAN": 397.22, "RPBE": 397.22, "PBEsol": 397.43}}, "clean_face's_work_function_eV": {"r²SCAN": 2.71, "RPBE": 2.63, "PBEsol": 2.91}, "work_function_with_the_species_in_r²SCAN_eV": 4.22}, "lines": [{"line": "Cl 2p3/2", "atom": "Cl1", "which_is": "Cl in SOCl2, bonded to Ti of the surface", "atoms_like_it_with_itself": 2, "bond_lengths_ang": {"surface Ti": [2.5]}, "height_over_the_clean_face's_outermost_heavy_atom_ang": 2.5, "binding_energy_eV": {"r²SCAN": 198.25, "RPBE": 198.25, "PBEsol": 198.28}, "shifts": [{"from": "free SOCl2's Cl bonded to S", "eV": {"r²SCAN": -5.47, "RPBE": -5.45, "PBEsol": -5.24}, "initial-state_part_in_r²SCAN_eV": -2.83, "final-state_part_in_r²SCAN_eV": -2.64}], "in_r²SCAN": {"bader_charge_without_and_with_the_hole_e": [-0.56, -0.01], "species'_gain_of_bader_electrons_with_the_hole": 0.65, "correction_for_the_hole's_images_already_included_eV": -0.02}}, {"line": "O 1s", "atom": "O2", "which_is": "O in SOCl2, bonded to S, and to Ti of the surface", "atoms_like_it_with_itself": 1, "bond_lengths_ang": {"S": [1.55], "surface Ti": [1.96]}, "height_over_the_clean_face's_outermost_heavy_atom_ang": 2.0, "binding_energy_eV": {"r²SCAN": 531.22, "RPBE": 531.12, "PBEsol": 531.27}, "shifts": [{"from": "free SOCl2's O bonded to S", "eV": {"r²SCAN": -5.21, "RPBE": -5.27, "PBEsol": -5.02}, "initial-state_part_in_r²SCAN_eV": -2.29, "final-state_part_in_r²SCAN_eV": -2.92}], "in_r²SCAN": {"bader_charge_without_and_with_the_hole_e": [-1.22, -0.78], "species'_gain_of_bader_electrons_with_the_hole": 0.72, "correction_for_the_hole's_images_already_included_eV": -0.01}}, {"line": "S 2p3/2", "atom": "S3", "which_is": "S in SOCl2, bonded to O", "atoms_like_it_with_itself": 1, "bond_lengths_ang": {"O": [1.55]}, "height_over_the_clean_face's_outermost_heavy_atom_ang": 2.8, "binding_energy_eV": {"r²SCAN": 162.57, "RPBE": 162.6, "PBEsol": 162.7}, "shifts": [{"from": "free SOCl2's S bonded to O and 2 Cl", "eV": {"r²SCAN": -9.12, "RPBE": -8.86, "PBEsol": -8.55}, "initial-state_part_in_r²SCAN_eV": -4.67, "final-state_part_in_r²SCAN_eV": -4.45}], "in_r²SCAN": {"bader_charge_without_and_with_the_hole_e": [0.91, 0.59], "species'_gain_of_bader_electrons_with_the_hole": 1.12, "correction_for_the_hole's_images_already_included_eV": 0.0}}, {"line": "Ti 2p3/2", "atom": "Ti4", "which_is": "surface Ti bonded to 5 N, and to Cl of the species", "atoms_like_it_with_itself": 2, "bond_lengths_ang": {"N": [2.1, 2.11, 2.12, 2.13, 2.15], "species Cl": [2.5]}, "height_over_the_clean_face's_outermost_heavy_atom_ang": 0.0, "binding_energy_eV": {"r²SCAN": 455.02, "RPBE": 454.99, "PBEsol": 454.99}, "shifts": [{"from": "the substrate's own line", "eV": {"r²SCAN": 0.29, "RPBE": 0.24, "PBEsol": 0.23}, "initial-state_part_in_r²SCAN_eV": 0.4, "final-state_part_in_r²SCAN_eV": -0.11}], "in_r²SCAN": {"bader_charge_without_and_with_the_hole_e": [1.89, 1.51], "correction_for_the_hole's_images_already_included_eV": 0.0}}, {"line": "Ti 2p3/2", "atom": "Ti5", "which_is": "surface Ti bonded to 5 N, and to O of the species", "atoms_like_it_with_itself": 1, "bond_lengths_ang": {"N": [2.11, 2.13, 2.13, 2.14, 2.17], "species O": [1.96]}, "height_over_the_clean_face's_outermost_heavy_atom_ang": 0.1, "binding_energy_eV": {"r²SCAN": 455.21, "RPBE": 455.14, "PBEsol": 455.12}, "shifts": [{"from": "the substrate's own line", "eV": {"r²SCAN": 0.48, "RPBE": 0.39, "PBEsol": 0.37}, "initial-state_part_in_r²SCAN_eV": 0.46, "final-state_part_in_r²SCAN_eV": 0.02}], "in_r²SCAN": {"bader_charge_without_and_with_the_hole_e": [1.97, 1.6], "correction_for_the_hole's_images_already_included_eV": 0.0}}], "agreement_of_the_functionals": {"shifts_whose_sign_they_agree_on": 5, "shifts_whose_sign_they_disagree_on": 0, "their_mean_span": "0.24 eV, or 6% of the shifts' mean size"}, "clean_face's_top_atoms'_binding_energies_in_r²SCAN_eV": ["Ti bonded to 5 N, 0.2 Å deep: 454.80", "Ti bonded to 6 N, 2.2 Å deep: 454.55"], "structure": {"about": "In Å, with z along the outward normal. The atoms with lines are numbered, and the rest of the species and the slab's nearest atoms follow.", "cell_ang": [[10.77, 0.0, 0.0], [0.0, 10.77, 0.0], [0.0, 0.0, 20.0]], "atoms": ["Cl1 0.00 0.00 0.00", "O2 -2.05 -2.11 -0.48", "S3 -2.31 -0.82 0.35", "Ti4 -4.50 -0.81 -2.49", "Ti5 -1.99 -2.45 -2.41", "Cl -4.76 -0.95 0.00", "N -6.56 -1.23 -2.52", "N -4.46 -0.81 -4.60", "N -2.40 -0.38 -2.56", "N -4.88 1.27 -2.50", "N -4.06 -2.90 -2.53", "N 0.11 -2.06 -2.53", "N -1.56 -4.54 -2.49", "N -1.98 -2.46 -4.58", "Ti -0.29 0.03 -2.49", "Ti -6.95 0.85 -2.62", "Ti -6.52 -1.22 -4.63", "Ti -6.13 -3.29 -2.62", "Ti -4.87 1.25 -4.63", "Ti -4.03 -2.86 -4.62", "Ti -2.80 1.66 -2.60", "Ti -3.63 -4.95 -2.62", "Ti 0.50 -4.12 -2.62", "Ti -2.39 -0.41 -4.61", "Ti 0.06 -2.04 -4.62", "Ti -1.57 -4.51 -4.63", "N -8.99 0.44 -2.53", "N -0.74 2.10 -2.50"]}, "run_times": ["the ground state of a slab in VASP, in PBEsol and then RPBE and then r²SCAN (108 atoms): 2,531 s on 16 vCPUs (Intel Xeon).", "a core hole of a slab in VASP, in PBEsol and then RPBE and then r²SCAN, 5 runs (108 atoms): 2,560 to 5,695 s each on 16 vCPUs (AMD EPYC, Intel Xeon)."]}